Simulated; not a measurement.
{"formula": "La8AuZn2", "space_group": "C2/m", "property": "orbital make-up of the electronic states", "method": {"name": "r²SCAN, with Löwdin's projections of the states", "program": "our DFT code", "known_error": "In our tests on 61 crystals, our DFT code and VASP agreed within 0.05 eV on a centre and 1 point on a share nine times in ten, but another choice of orbitals often changes a share by 10 to 60% of itself, and typically moves a centre by 0.1 eV, or by 0.3 for an early metal's d and 0.7 for a metal's p."}, "notes": ["Our DFT code projects the states on free atoms' orbitals, made orthogonal by Löwdin's method, and our own script averages over energy, so counts and shares are approximate.", "A shell's centre is the mean energy of the middle 80% of its filled states, over all its element's atoms, and its marks are the means around their 10% and 90% points. Its count includes its share of the bonds, so a formally empty shell has one too.", "In our tests against measurement (in arXiv:1505.05245 and arXiv:2007.11150), r²SCAN put the d states of Zn and Cd 1.6 to 3.2 eV too high.", "Energies are from the Fermi level, and states are counted down to −12 eV, or −17 for La 5d and Zn 3d. A shell may have gaps between its marks, so its centre is a mean and needn't be a level. Weight in a distant band can pull a mark far out, and the centre too.", "Densities of states are of both spins, and are converged to about 5%, except beside narrow peaks and in dips. Those at the Fermi level are averaged over about 0.1 eV, so beside a steep edge they take in its tail.", "The rest of the states lies in shells that aren't named, such as most elements' outer s, or in no orbital, as between the atoms. Most metals' empty p shells aren't projected on, so their neighbours' counts and shares take in part of that weight.", "The d shell of La is wide enough to take in part of the neighbours' states, so its weight in the filled states and at the Fermi level can be too high.", "The f shell of La is empty in the free atom, so its count is mixed in from other states, and its weight in the filled states and at the Fermi level depends much on the projection.", "These states are calculated without spin–orbit coupling, which would split Au 5d."], "structure": {"cell": {"a": 18.828, "b": 5.353, "c": 6.956, "beta": 100.68}, "sites": [["La", "4i", 0.0891, 0, 0.4451], ["La", "4i", 0.1626, 0, 0.9533], ["La", "4i", 0.2999, 0, 0.6867], ["La", "4i", 0.4712, 0, 0.2292], ["Au", "2a", 0, 0, 0], ["Zn", "4i", 0.3053, 0, 0.2555]], "relaxed_in": "r²SCAN", "starting_structure": "a calculated one from the Alexandria database"}, "values": {"filled_shells": {"La 5d": {"electrons_per_atom": 2.4, "centre_eV": -1.12, "lower_mark_eV": -3.7, "upper_mark_eV": -0.2}, "La 4f": {"electrons_per_atom": 0.1, "centre_eV": -0.81, "lower_mark_eV": -3.7, "upper_mark_eV": -0.1}, "Au 5d": {"electrons_per_atom": 9.5, "centre_eV": -5.02, "lower_mark_eV": -5.1, "upper_mark_eV": -4.9}, "Zn 3d": {"electrons_per_atom": 9.9, "centre_eV": -7.06, "lower_mark_eV": -7.1, "upper_mark_eV": -7.0}}, "states_at_the_fermi_level_per_eV_per_atom": 0.85, "mean_states_per_eV_per_atom_in_ranges_from_the_fermi_level": {"−1.5 to 0 eV": 1.09, "−0.3 to 0 eV": 1.17, "0 to 0.3 eV": 0.85, "0 to 1.5 eV": 1.48}, "shares_at_the_fermi_level_percent": {"La 5d": 76, "La 4f": 8, "Au 5d": 1, "the rest": 14}, "states_at_the_fermi_level_per_eV_per_atom_of_its_element": {"La 5d": 0.89, "La 4f": 0.098, "Au 5d": 0.09, "Zn 3d": 0.016}}, "ground_state": {"method": "r²SCAN", "program": "our DFT code", "energy_above_hull_meV_per_atom": 29, "magnetic_order": "none"}, "notes_on_the_results": {"notes": ["Within 1.5 eV of the Fermi level the density of states, per eV and atom and averaged over about 0.1 eV, is highest (2.41) at the upper end of that range. Within 1.5 eV of the Fermi level it is lowest (0.79) at +0.10 eV."]}, "run_times": {"this_property": ["Our DFT code, r²SCAN single point with density of states (11 atoms, 245 k-points, 1,690-point k-mesh for the density of states): 2.5 min on 16 vCPUs (AMD EPYC)."]}}